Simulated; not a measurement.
{"formula": "Sr3Sn4Sb", "space_group": "I4/mcm", "property": "orbital make-up of the electronic states", "method": {"name": "r²SCAN, with Löwdin's projections of the states", "program": "our DFT code", "known_error": "In our tests on 61 crystals, our DFT code and VASP agreed within 0.05 eV on a centre and 1 point on a share nine times in ten, but another choice of orbitals often changes a share by 10 to 60% of itself, and typically moves a centre by 0.1 eV, or by 0.3 for an early metal's d and 0.7 for a metal's p."}, "notes": ["Our DFT code projects the states on free atoms' orbitals, made orthogonal by Löwdin's method, and our own script averages over energy, so counts and shares are approximate.", "A shell's centre is the mean energy of the middle 80% of its filled states, over all its element's atoms, and its marks are the means around their 10% and 90% points. Its count includes its share of the bonds, so a formally empty shell has one too.", "Energies are from the Fermi level, and states are counted down to −17 eV. A shell may have gaps between its marks, so its centre is a mean and needn't be a level. Weight in a distant band can pull a mark far out, and the centre too.", "Densities of states are of both spins, and are converged to about 5%, except beside narrow peaks and in dips. Those at the Fermi level are averaged over about 0.1 eV, so beside a steep edge they take in its tail.", "The rest of the states lies in shells that aren't named, such as most elements' outer s, or in no orbital, as between the atoms. Most metals' empty p shells aren't projected on, so their neighbours' counts and shares take in part of that weight.", "The empty d shell of Sr is projected on for the shares, and not for the counts.", "The d shell of Sr is wide enough to take in part of the neighbours' states, so its weight at the Fermi level can be too high.", "These states are calculated without spin–orbit coupling, which would split Sb 5p and Sn 5p.", "The remaining notes are on the crystal's structure and ground state.", "r²SCAN puts grey tin, the reference for Sn, about 0.1 eV per atom too far below white tin, the metal (against the real difference in Mehl et al., arXiv:2010.07168). So a metal's formation energy can be about 0.1 eV too high for each Sn atom, as our fit to measured intermetallics also finds, with a wide scatter. That changes its energy above the hull only where elemental Sn is a competing phase."], "structure": {"cell": {"a": 8.968, "c": 12.803}, "sites": [["Sr", "4a", 0, 0, 0.25], ["Sr", "8h", 0.1666, 0.6666, 0], ["Sn", "16l", 0.1435, 0.6435, 0.3072], ["Sb", "4c", 0, 0, 0]], "relaxed_in": "r²SCAN", "starting_structure": "a calculated one, made by putting other elements into a structure from the Materials Project or the Crystallography Open Database and relaxing it with the learned potential PET-OMat"}, "values": {"filled_shells": {"Sn 5s": {"electrons_per_atom": 1.6, "centre_eV": -6.87, "lower_mark_eV": -9.4, "upper_mark_eV": -3.0}, "Sn 5p": {"electrons_per_atom": 3.0, "centre_eV": null, "lower_mark_eV": null, "upper_mark_eV": -0.5}, "Sb 5s": {"electrons_per_atom": 1.8, "centre_eV": -8.24, "lower_mark_eV": -8.4, "upper_mark_eV": -6.9}, "Sb 5p": {"electrons_per_atom": 4.6, "centre_eV": -1.14, "lower_mark_eV": -2.5, "upper_mark_eV": -0.2}}, "states_at_the_fermi_level_per_eV_per_atom": 0.54, "mean_states_per_eV_per_atom_in_ranges_from_the_fermi_level": {"−1.5 to 0 eV": 0.7, "−0.3 to 0 eV": 0.71, "0 to 0.3 eV": 0.34, "0 to 1.5 eV": 0.23}, "shares_at_the_fermi_level_percent": {"Sn 5p": 39, "Sb 5p": 33, "Sr 4d": 19, "Sn 5s": 5, "the rest": 4}, "states_at_the_fermi_level_per_eV_per_atom_of_its_element": {"Sr 4d": 0.28, "Sn 5s": 0.057, "Sn 5p": 0.42, "Sb 5s": 0.006, "Sb 5p": 1.45}}, "ground_state": {"method": "r²SCAN", "program": "our DFT code", "energy_above_hull_meV_per_atom": 14, "magnetic_order": "none"}, "notes_on_the_results": {"notes": ["Part of Sn 5p lies far down, among the s bands, which pull its lower mark down to −6.1 eV, and can pull its centre too, which comes out at −2.14 eV, so neither is given as a value.", "Within 1.5 eV of the Fermi level the density of states, per eV and atom and averaged over about 0.1 eV, is highest (0.95) at −1.25 eV. It stays above half of that from −2.68 to +0.08 eV, which reaches beyond those 1.5 eV. Within 1.5 eV of the Fermi level it is lowest (0.041) at +0.60 eV."]}, "run_times": {"this_property": ["Our DFT code, r²SCAN single point with density of states, 2 runs (16 atoms, 6×6×6 k-mesh, 10×10×10 k-mesh for the density of states): 64 to 67 s each on 16 vCPUs (AMD EPYC).", "Of these, the runs added for the analysis of the shells (methods run: r²SCAN) used 18 vCPU-minutes.", "Of these, the runs added for the analysis of the Fermi level (methods run: r²SCAN) used 17 vCPU-minutes.", "A calculation may also rest on runs that weren't added for it."]}}